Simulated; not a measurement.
{"fragment": "AlBr2I", "formula": "AlBr2I", "face": "Al₃Sc(111)", "about": "Part of a network of reactions for the thermal atomic layer deposition of Al3Sc on itself. The slab was cut from the crystal at rev-vdW-DF2's lattice (a = 4.094 Å), and is 7.3 Å thick, with its lowest 50% of atoms held and Al and Sc outermost. In rev-vdW-DF2 it had the lowest surface energy of 9 endings of 5 low-index faces that aren't polar, each in its smallest cell, at chemical potentials midway between those of the film's equilibria with its two neighbouring solids. In rev-vdW-DF2's tests of this slab with Cl, CO and an adatom, a finer k-mesh than the energies' moved an energy of adsorption by up to 0.03 eV (2.3%), a wider cell (where the site was the same) by 0.04 eV (2.8%), and more held layers by 0.11 eV (7.6%), where the percentages are of those energies' mean size.", "method": "Plane-wave PAW DFT. rev-vdW-DF2 made the structures and vibrations, from starts that learned potentials proposed, and r²SCAN+rVV10, optB88-vdW and RPBE are single points on those structures. optB88-vdW is close kin to rev-vdW-DF2, so their agreement shows little, and RPBE has no dispersion, so it binds large fragments too weakly. A star marks what is adsorbed. Each fragment is alone in its cell on a clean face, where a film that grows is crowded and rough. Energies are electronic, with no zero-point energy unless they say so. The slab is Al48Sc16, with its lowest 32 atoms held, in a cell of 1.16 nm² by 25 Å, with a dipole correction. Its k-mesh is 2×2 shifted for structures and 3×3 shifted for energies, which are extrapolated from a Gaussian smearing of 0.2 eV. Each energy had a search for lower electronic states. rev-vdW-DF2's also tested for a magnet, and the other methods have spin only where it found one. Free molecules and solids were relaxed in rev-vdW-DF2 too, in cells and meshes of their own, and each method has one cutoff for them and the slab. Atoms count as bonded within 1.22 times the sum of their covalent radii plus 0.1 Å, and hollows of different stacking aren't told apart. Wavenumbers are with the slab held still, so by the reduced mass the stretch of a bond to one of its atoms is too low, by up to about half where that atom is much the lighter.", "search": "The learned potential PET-MAD relaxed 112 starts, which were made by docking it at random sites. It then tried 64 changes to the lowest. Another learned potential relaxed 144 more starts. DFT relaxed 5 of the proposed structures.", "known_errors": ["Against 9 binding energies of H, O and small molecules on Ru, Rh and Ir, derived from measurements, the mean absolute error was 0.33 eV (29% of the mean size) in rev-vdW-DF2, 0.49 (43%) in r²SCAN+rVV10, 0.33 (29%) in optB88-vdW and 0.29 (25%) in RPBE. In rev-vdW-DF2, all of them were too strong. RPBE's error is mostly that of NH₃ and two alkanes, which it binds too weakly or not at all. In rev-vdW-DF2, 7 differences between them of over 0.2 eV (0.61 on average) were 25% off, and 100% had the right sign. So rev-vdW-DF2 missed our pass mark (0.2 eV and 25%, with differences under 50% off and 85% right in sign). Trends between faces are barely tested. No measured case had a halogen, a precursor or a large ligand, or was on Mo or a compound.", "In all 26 whole reactions that were checked against tabulated enthalpies (of metal halides, carbonyls and RuO₄), all four methods put the way from the gaseous precursor to the film too far uphill, by a mean 1.6 to 1.9 eV a molecule (47% to 57% of the mean size). Their spread doesn't show this error, and how it's shared among the steps is unknown.", "A random 75 early fragments were searched again, about three times as hard and from another seed. In rev-vdW-DF2 that found a state over 0.1 eV lower (3% of a mean formation energy) in 6 of them, by at most 0.8 eV. The larger ones among them had had about 50 to 65 starts on PET-MAD, where later ones have 112."], "first_starts_that_became_something_else_on_PET-MAD": {"Al* + 2 Br* + I*": 2, "AlBr* + Br* + I*": 2, "AlBr2* + I*": 1, "AlBrI* + Br*": 1}, "adsorption_energy_eV": {"reaction": "AlBr2I(g) → AlBr2I*", "rev-vdW-DF2": -2.26, "r²SCAN+rVV10": -2.32, "optB88-vdW": -2.29, "RPBE": -1.22, "range": "1.10 eV, 54% of their mean size (0.06 eV without RPBE)", "signs": "agree"}, "formation_energy_eV": {"reaction": "Al(solid) + 2 HBr(g) + HI(g) → AlBr2I* + 1.5 H2(g)", "rev-vdW-DF2": -5.16, "r²SCAN+rVV10": -5.34, "optB88-vdW": -5.45, "RPBE": -4.05, "range": "1.40 eV, 28% of their mean size (0.29 eV without RPBE)", "signs": "agree"}, "desorption": {"about": "Whole, by detailed balance with an ideal gas, assuming that every collision sticks with no barrier, on 15 sites a nm². It may react sooner. The adsorbate's atoms vibrate harmonically on a rigid slab, with imaginary modes and those under 50 cm⁻¹ raised to that, which understates the entropy of what is loosely bound.", "°C": [200, 300, 400], "rev-vdW-DF2_zero_point_change_on_adsorbing_eV": 0.0, "free_energy_of_adsorption_at_10_Pa_eV": {"rev-vdW-DF2": [-0.94, -0.67, -0.42], "r²SCAN+rVV10": [-0.99, -0.73, -0.47], "optB88-vdW": [-0.96, -0.7, -0.44], "RPBE": [0.11, 0.37, 0.63]}, "log10_rate_constant_per_s": {"rev-vdW-DF2": [-6.3, -2.3, 0.5], "r²SCAN+rVV10": [-6.9, -2.8, 0.1], "optB88-vdW": [-6.6, -2.6, 0.3], "RPBE": [4.8, 6.9, 8.3], "range": [11.7, 9.7, 8.2], "range_without_RPBE": [0.6, 0.5, 0.4]}}, "in_rev-vdW-DF2": {"bonded": "Al to 2 Al and 1 Sc; Br to 1 Sc; I to 1 Al and 1 Sc", "bonds_to_the_slab_Å": {"Al1–Al(s)": [2.61, 3.08], "Al1–Sc(s)": [3.12], "Br2–Sc(s)": [2.81], "I4–Sc(s)": [3.07], "I4–Al(s)": [3.24]}, "own_bonds_Å": {"Al1–Br2": 2.41, "Al1–Br3": 2.3, "Al1–I4": 2.79}, "bader_charge_e": -0.98, "bader_charges_e": {"Al1": 1.2, "Br2": -0.76, "Br3": -0.76, "I4": -0.65}, "work_function_eV": {"clean": 4.43, "with_it": 4.93}, "d_band_centre_of_the_bonded_atoms_when_clean_eV": 1.95, "largest_move_of_a_slab_atom_Å": 0.21, "wavenumbers_cm-1": "22 27 33 40 51 65 78 99 118 215 295 385", "poses_and_their_eV_above_it_on_the_structures_mesh": [["Al to 2 Al and 1 Sc; Br to 1 Sc; I to 1 Al and 1 Sc", 0.0], ["Al to 2 Al and 1 Sc; Br to 1 Sc (×2); I to 1 Sc", 0.05], ["Al to 3 Al; Br to 1 Sc (×2); I to 1 Sc", 0.13], ["Al to 2 Al and 1 Sc; Br to 1 Sc (×2); I to 1 Sc", 0.13]], "structure_Å": "Al1 0.00 0.00 2.21; Br2 -1.53 -1.77 2.78; Br3 -0.19 1.62 3.83; I4 2.64 -0.82 2.58; Sc(s) -1.67 -1.42 0.00; Al(s) 1.16 -1.52 -0.21; Al(s) -0.25 1.14 -0.12; Sc(s) 4.05 -1.40 -0.08"}, "doubts": ["Some of these results are doubtful; see the notes after them."], "notes_on_the_results": {"doubts": ["In DFT 1 of its 5 starts didn't stay whole, and the lowest of those became AlBr2* + I*, so this minimum may be a high and short-lived one, whose energy is no guide to how strongly the face binds it."]}, "run_times": ["a search for a fragment's poses with the learned potential PET-MAD (68 atoms): 301 s on 16 vCPUs (AMD EPYC).", "relaxations with a learned potential, and not DFT (68 atoms): 19 s on one shared H100.", "rev-vdW-DF2 relaxation of a slab, 6 runs (64 to 68 atoms): 17 to 123 s each on 16 vCPUs (AMD EPYC).", "rev-vdW-DF2 single point on a slab, with a search for lower electronic states, 4 runs (64 to 68 atoms): 14 to 132 s each on 16 vCPUs (AMD EPYC).", "r²SCAN+rVV10 single point on a slab, with a search for lower electronic states, 2 runs (64 to 68 atoms): 59 to 69 s each on 16 vCPUs (AMD EPYC).", "optB88-vdW single point on a slab, with a search for lower electronic states, 2 runs (64 to 68 atoms): 23 s each on 16 vCPUs (AMD EPYC).", "RPBE single point on a slab, with a search for lower electronic states, 2 runs (64 to 68 atoms): 12 to 26 s each on 16 vCPUs (AMD EPYC).", "rev-vdW-DF2 force constants of an adsorbate by finite differences in the DFT code (68 atoms): 151 s on 16 vCPUs (AMD EPYC)."]}